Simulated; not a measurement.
{"formula": "Rb4Ag2SbAs", "space_group": "Amm2", "property": "orbital make-up of the electronic states", "method": {"name": "r²SCAN+rVV10, with Löwdin's projections of the states", "program": "our DFT code", "known_error": "In our tests on 61 crystals, our DFT code and VASP agreed within 0.05 eV on a centre and 1 point on a share nine times in ten, but another choice of orbitals often changes a share by 10 to 60% of itself, and typically moves a centre by 0.1 eV, or by 0.3 for an early metal's d and 0.7 for a metal's p."}, "notes": ["Our DFT code projects the states on free atoms' orbitals, made orthogonal by Löwdin's method, and our own script averages over energy, so counts and shares are approximate.", "A shell's centre is the mean energy of the middle 80% of its filled states, over all its element's atoms, and its marks are the means around their 10% and 90% points. Its count includes its share of the bonds, so a formally empty shell has one too.", "Energies are from the valence-band top, and states are counted down to −12 eV, or −17 for Rb 4p, Sb 5s, Sb 5p, As 4s and As 4p. A shell may have gaps between its marks, so its centre is a mean and needn't be a level. Weight in a distant band can pull a mark far out, and the centre too.", "The shares of the highest filled and the lowest empty state are means over any states that are degenerate with them. Those within 0.3 eV can differ, since a flatter band nearby can outweigh that state.", "These states are calculated without spin–orbit coupling, which would split Rb 4p and Sb 5p.", "The remaining notes are on the crystal's structure and ground state.", "The gap in r²SCAN+rVV10 is typically 20 to 30% too narrow, by our tests."], "caution": "Some of these results are doubtful; see the notes after them.", "values": {"filled_shells": {"Rb 4p": {"electrons_per_atom": 6.0, "centre_eV": -11.96, "lower_mark_eV": -12.2, "upper_mark_eV": -11.7}, "Ag 4d": {"electrons_per_atom": 9.9, "centre_eV": -3.89, "lower_mark_eV": -4.4, "upper_mark_eV": -3.3}, "Sb 5s": {"electrons_per_atom": 1.7, "centre_eV": -8.14, "lower_mark_eV": -8.3, "upper_mark_eV": -5.7}, "Sb 5p": {"electrons_per_atom": 4.5, "centre_eV": -0.89, "lower_mark_eV": -3.1, "upper_mark_eV": -0.1}, "As 4s": {"electrons_per_atom": 1.8, "centre_eV": -9.43, "lower_mark_eV": -9.7, "upper_mark_eV": -6.5}, "As 4p": {"electrons_per_atom": 4.5, "centre_eV": -0.88, "lower_mark_eV": -3.4, "upper_mark_eV": -0.1}}, "shares_within_0.3_eV_of_the_valence_band_top_percent": {"As 4p": 45, "Sb 5p": 37, "Ag 4d": 7, "the rest": 12}, "shares_within_0.3_eV_of_the_conduction_band_bottom_percent": {"As 4p": 5, "Sb 5p": 3, "Sb 5s": 2, "As 4s": 2, "Ag 4d": 1, "the rest": 86}, "shares_of_the_highest_filled_state_percent": {"As 4p": 42, "Sb 5p": 36, "Ag 4d": 8, "the rest": 14}, "shares_of_the_lowest_empty_state_percent": {"As 4p": 3, "As 4s": 1, "Ag 4d": 1, "Sb 5s": 1, "the rest": 94}}, "structure": {"cell": {"a": 6.325, "b": 10.658, "c": 8.195}, "sites": [["Rb", "4d", 0, 0.165, 0], ["Rb", "4e", 0.5, 0.1752, 0.2927], ["Ag", "4c", 0.264, 0, 0.6634], ["Sb", "2a", 0, 0, 0.4063], ["As", "2b", 0.5, 0, 0.9136]], "relaxed_in": "r²SCAN+rVV10", "starting_structure": "a calculated one from the Open Quantum Materials Database"}, "ground_state": {"method": "r²SCAN+rVV10", "program": "our DFT code", "energy_above_hull_meV_per_atom": 2, "magnetic_order": "none"}, "notes_on_the_results": {"notes": ["The highest energy at which Rb 4p holds most of the states is −11.64 eV, and the next band begins 1.95 eV above that.", "The rest of the states lies in shells that aren't named, such as most elements' outer s, or in no orbital, as between the atoms. At the conduction-band bottom it is so large that the named shells are a poor description. Most metals' empty p shells aren't projected on, so their neighbours' counts and shares take in part of that weight."]}, "run_times": {"this_property": ["Our DFT code, r²SCAN+rVV10 single point with density of states (8 atoms, 4×4×4 k-mesh, 9×9×9 k-mesh for the density of states): 27 s on 16 vCPUs (AMD EPYC)."]}}